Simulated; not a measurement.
{"formula": "(NH4)3Zr2(SO4)F9·2H2O", "space_group": "C2/m", "property": "relaxed structure and formation energy", "method": {"name": "r²SCAN+rVV10", "program": "dft", "known_error": "On layered crystals in our tests, it missed measured formation enthalpies by 0.08 eV per atom and volumes by 1.9% on average. Its competing phases and elements may have used any of our builds. Put on one zero, their energies agreed within 0.13 meV per atom in nine of ten, but about one magnetic run in fifty ended in another state."}, "notes": ["The hull is built from a list of measured and predicted phases of these elements, in the same method. Most of those were relaxed by a learned potential and then loosely by DFT, which in a few left the potential's cell as it was.", "In our tests the cohesive energies of 22 transition metals missed by 0.4 eV per atom on average, and a compound carries its elements' errors in proportion.", "The formation energy leaves out zero-point energy, which matters with so much hydrogen, and in our tests those of compounds rich in N–H bonds lay 0.06 to 0.19 eV per atom below their measured enthalpies.", "A label such as N1 counts that element's sites, in the structure's order.", "Our list of phases has no other structure of this formula, so none was compared.", "The gap in r²SCAN+rVV10 is typically 20 to 30% too narrow, by our tests."], "structure": {"cell": {"a": 12.12, "b": 10.048, "c": 11.831, "beta": 116.72}, "sites": [["N", "4g", 0, 0.1822, 0], ["N", "4i", 0.3122, 0, 0.7107], ["N", "4i", 0.3287, 0, 0.3455], ["H", "4i", 0.3678, 0, 0.6663], ["H", "4i", 0.3716, 0, 0.4423], ["H", "4i", 0.363, 0, 0.8065], ["H", "4i", 0.3952, 0, 0.3152], ["H", "8j", 0.0392, 0.2394, 0.0793], ["H", "8j", 0.0688, 0.1239, 0.9967], ["H", "8j", 0.0965, 0.3347, 0.8235], ["H", "8j", 0.1712, 0.1949, 0.8474], ["H", "8j", 0.2265, 0.4171, 0.6862], ["H", "8j", 0.2438, 0.4178, 0.3164], ["Zr", "8j", 0.0648, 0.1796, 0.387], ["S", "4i", 0.2964, 0, 0.0006], ["O", "4i", 0.1826, 0, 0.0173], ["O", "4i", 0.4061, 0, 0.1287], ["O", "8j", 0.0919, 0.2418, 0.7958], ["O", "8j", 0.1977, 0.3791, 0.0681], ["F", "4f", 0.25, 0.25, 0.5], ["F", "4i", 0.0305, 0, 0.706], ["F", "4i", 0.1734, 0, 0.4578], ["F", "8j", 0.048, 0.3733, 0.4023], ["F", "8j", 0.1004, 0.1666, 0.5829], ["F", "8j", 0.1398, 0.1868, 0.2667]], "relaxed_in": "r²SCAN+rVV10", "before_relaxation": {"source": "a measured one from the Crystallography Open Database", "space_group": "C2/m", "cell": {"a": 12.257, "b": 10.187, "c": 12.033, "beta": 117.02}, "sites": [["N", "4g", 0, 0.19, 0], ["N", "4i", 0.32, 0, 0.7234], ["N", "4i", 0.3336, 0, 0.3525], ["H", "4i", 0.343, 0, 0.665], ["H", "4i", 0.36, 0, 0.444], ["H", "4i", 0.361, 0, 0.803], ["H", "4i", 0.385, 0, 0.339], ["H", "8j", 0.036, 0.207, 0.073], ["H", "8j", 0.048, 0.137, 0.979], ["H", "8j", 0.103, 0.399, 0.809], ["H", "8j", 0.168, 0.194, 0.847], ["H", "8j", 0.214, 0.43, 0.676], ["H", "8j", 0.235, 0.447, 0.298], ["Zr", "8j", 0.0655, 0.1785, 0.3907], ["S", "4i", 0.2945, 0, 0.0058], ["O", "4i", 0.1819, 0, 0.0186], ["O", "4i", 0.4016, 0, 0.1314], ["O", "8j", 0.0918, 0.2379, 0.7922], ["O", "8j", 0.1993, 0.3818, 0.0626], ["F", "4f", 0.25, 0.25, 0.5], ["F", "4i", 0.0291, 0, 0.6965], ["F", "4i", 0.1716, 0, 0.4642], ["F", "8j", 0.0489, 0.3696, 0.3991], ["F", "8j", 0.0986, 0.1695, 0.5812], ["F", "8j", 0.1359, 0.1761, 0.2711]]}}, "values": {"formation_energy_eV_per_atom": -1.825, "energy_above_hull_meV_per_atom": 0, "cohesive_energy_eV_per_atom": 4.31, "band_gap_eV": 5.01, "gap_is_direct": false, "least_direct_gap_eV": 5.03, "density_g_per_cm3": 2.79, "volume_Å3_per_atom": 8.7, "magnetic_order": "none", "dimensions_of_bonding": 2, "is_polar": false, "nearest_neighbours_Å": {"H–O": 0.98, "N–H": 1.02, "S–O": 1.48, "H–F": 1.79, "Zr–F": 1.97}, "neighbours": {"N1, N2 and N3": "4 H at 1.02 to 1.03 Å", "H1, H2 and H4": "1 N at 1.02 Å, facing 2 F at 2.02 to 2.10 Å (N–H···F 119 to 142°)", "H3": "1 N at 1.02 Å, facing 2 O at 2.28 Å (N–H···O 121°)", "H5": "1 N at 1.02 Å, facing 1 F at 2.06 Å (N–H···F 131°)", "H6": "1 N at 1.03 Å, facing 1 O at 1.79 Å (N–H···O 167°)", "H7": "1 O at 0.98 Å, facing 1 O at 1.76 Å (O–H···O 176°)", "H8": "1 O at 1.00 Å, facing 1 O at 1.63 Å (O–H···O 179°)", "H9 and H10": "1 N at 1.02 to 1.03 Å, facing 1 F at 1.79 to 1.92 Å (N–H···F 152 to 159°)", "Zr": "7 F at 1.97 to 2.19 Å and 1 O at 2.23 Å", "S": "4 O (3 at 1.48 and 1 at 1.50 Å)", "O1, O2 and O4": "1 S at 1.48 to 1.50 Å", "O3": "2 H at 0.98 and 1.00 Å (111° apart) and 1 Zr at 2.23 Å", "F1": "2 Zr at 2.15 Å (180° apart)", "F2 and F3": "2 Zr at 2.16 to 2.17 Å (113° apart)", "F4": "1 Zr at 1.97 Å", "F5": "1 H at 1.92 Å (bonded to another atom) and 2 Zr at 2.16 and 2.19 Å (Zr–F–Zr 114°)", "F6": "1 H at 1.79 Å (bonded to another atom) and 1 Zr at 2.01 Å"}, "shortest_distances_of_other_pairs_Å": {"Zr–Zr": 3.61}, "lowest_mixture_of_other_formulas": [{"formula": "NH4ZrF5·H2O", "space_group": "P2_1/c", "share_of_atoms": 0.568, "formation_energy_eV_per_atom": -2.134, "structure_is_from": "the Materials Project"}, {"formula": "(NH4)2SO4", "space_group": "Pna2_1", "share_of_atoms": 0.304, "formation_energy_eV_per_atom": -0.92, "structure_is_from": "the Materials Project"}, {"formula": "Zr(SO4)2·4H2O", "space_group": "Fddd", "share_of_atoms": 0.078, "formation_energy_eV_per_atom": -1.593, "structure_is_by_analogy": true}, {"formula": "ZrF4", "space_group": "P2_1/c", "share_of_atoms": 0.051, "formation_energy_eV_per_atom": -4.088, "structure_is_from": "the Materials Project"}], "energy_above_that_mixture_meV_per_atom": -3}, "measured": ["The calculation began from the structure of COD 1537194 (Kristallografiya 36, 600, 1991).", "Measured: volume 9.04 Å³/atom (diffraction)."], "notes_on_the_results": {"notes": ["DFT reaches this structure both by itself and after a learned potential has taken the relaxation's first steps. No distortion of lower symmetry was looked for, except any that an order of spins or orbitals brings, so the crystal may be unstable against one.", "Through its 1 O and 7 F, Zr shares edges with 2 Zr, and a corner with 1 Zr. Through its 4 O, S shares no corner. That count leaves out N.", "The strongest bonds, judged by their lengths, form layers and separate NH₄ and SO₄ groups, and the shortest contact between those is H–O at 1.63 Å. Between atoms other than H it is O–O at 2.62 Å.", "The formation energy is relative to N₂ molecules, H₂ molecules, ω-Zr (lower in r²SCAN+rVV10 than its usual form), orthorhombic S₈, O₂ molecules and F₂ molecules.", "The relaxed crystal is itself among the listed phases, one from the Materials Project, and the Materials Project or the COD lists a sample in its space group.", "No moments survive from a start with parallel spins.", "The band gap is indirect, from the zone-boundary point k = (1, 0, −0.5) to a point near k = (0, 0.48, 0.5). The least direct gap lies at the zone-boundary point k = (1, 0, −0.5). Here k is in the reciprocal axes of the conventional cell."]}, "run_times": {"relaxation_and_ground_state": ["The learned potential PET-MAD, first guess at the structure, which DFT may not use (74 atoms): 1.7 min on 4 vCPUs (AMD EPYC).", "r²SCAN+rVV10 single point, 2 runs (74 atoms, 18 k-points, spin-polarised): 19 to 23 s each on 16 vCPUs.", "r²SCAN+rVV10 relaxation, 4 runs (74 atoms): from 21 s (12 k-points, 9 steps) to 24 s (18 k-points, 10 steps) on 16 vCPUs (AMD EPYC), summing to 90 s.", "r²SCAN+rVV10 single point with band energies, 2 runs (74 atoms, 18 k-points): 23 s (bands at 41 k-points) and 31 s (bands at 58 k-points) on 16 vCPUs (AMD EPYC).", "Together these used 56 vCPU-minutes."]}}